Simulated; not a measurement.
{"formula": "RuRh4Al5", "space_group": "P4/mmm", "property": "Bader charges", "method": {"name": "r²SCAN, with Bader's analysis of the density", "program": "our DFT code", "known_error": "In our tests on over 100 crystals, our DFT code's and VASP's mean charges of an element differed by 0.01 e in the median, and by about 0.3 e at most, in perchlorates, where our DFT code's match a calculation with all the electrons."}, "notes": ["A Bader charge is not an oxidation state: in a salt it's usually smaller, and in an alloy it also counts how the atoms share the space.", "Our own script averages the atoms' charges, and gives any maximum of the density on a bond between two like atoms of a non-metal or metalloid to those atoms.", "Electrons between the atoms, as in an electride, count as an atom's unless the density has a maximum there."], "structure": {"cell": {"a": 2.981, "c": 14.854}, "sites": [["Ru", "1a", 0, 0, 0], ["Rh", "2g", 0, 0, 0.2012], ["Rh", "2g", 0, 0, 0.4003], ["Al", "1d", 0.5, 0.5, 0.5], ["Al", "2h", 0.5, 0.5, 0.0957], ["Al", "2h", 0.5, 0.5, 0.2981]], "relaxed_in": "r²SCAN", "starting_structure": "a calculated one from the Open Quantum Materials Database"}, "values": {"mean_charges_e": {"Ru": -2.37, "Rh": -2.02, "Al": 2.09}, "mean_basin_volumes_Å3": {"Ru": 22.0, "Rh": 21.3, "Al": 5.0}}, "ground_state": {"method": "r²SCAN", "program": "our DFT code", "energy_above_hull_meV_per_atom": 16, "magnetic_order": "none"}, "run_times": {"this_property": ["Our DFT code, r²SCAN single point with Bader charges (10 atoms, 676 k-points): 21 s on 4 vCPUs (AMD EPYC)."]}}